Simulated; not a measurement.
{"formula": "Na2Al(CO3)(PO4)", "space_group": "P2_1/m", "property": "spin–orbit splittings at the band edges", "method": {"name": "r²SCAN with spin–orbit coupling", "program": "dft", "known_error": "In our tests on 11 semiconductors with no atom heavier than tellurium, r²SCAN's split-off energies were typically 5% under the measured ones (in Carrier and Wei, arXiv:cond-mat/0403409), while its gaps are usually too narrow, and its spin splittings have had only one test against measurement (Sakano et al., arXiv:1205.3005)."}, "notes": ["The bands, and so the gap, were made self-consistent with spin–orbit coupling, with no atom moved.", "The crystal has an inversion, which with time reversal keeps every level twofold, so no band's spins are split.", "The remaining notes are on the crystal's structure and ground state.", "The gap in r²SCAN is typically 20 to 30% too narrow, by our tests."], "structure": {"cell": {"a": 5.118, "b": 6.324, "c": 8.819, "beta": 91.93}, "sites": [["Na", "4f", 0.231, 0.0074, 0.2755], ["Al", "2e", 0.2161, 0.25, 0.8525], ["C", "2e", 0.2843, 0.25, 0.5881], ["P", "2e", 0.7232, 0.25, 0.0689], ["O", "2e", 0.0532, 0.25, 0.6444], ["O", "2e", 0.3307, 0.25, 0.4508], ["O", "2e", 0.4251, 0.25, 0.0283], ["O", "2e", 0.4679, 0.25, 0.6962], ["O", "2e", 0.8769, 0.25, 0.9216], ["O", "4f", 0.2067, 0.5528, 0.838]], "relaxed_in": "r²SCAN", "starting_structure": "a calculated one from the Materials Project"}, "values": {"r²SCAN_gap_without_the_coupling_eV": 5.92, "r²SCAN_gap_with_the_coupling_eV": 5.92, "valence_top_at": "Γ", "conduction_bottom_at": "Γ", "valence_spin_splitting_meV": 0, "valence_spin_splitting_coefficient_α_eV_Å": 0, "conduction_spin_splitting_meV": 0, "conduction_spin_splitting_coefficient_α_eV_Å": 0}, "ground_state": {"method": "r²SCAN", "program": "dft", "energy_above_hull_meV_per_atom": 8, "magnetic_order": "none"}, "notes_on_the_results": {"notes": ["Without the coupling, neither edge is a threefold level that lies clear of the other bands, so no split-off energy is given."]}, "run_times": {"this_property": ["r²SCAN+SOC single point with band energies (24 atoms, 36 k-points, with a search for the band edges over many further k-points): 23 s on 16 vCPUs (Intel Xeon)."]}}